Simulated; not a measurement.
{"formula": "BaLaPd4", "space_group": "F-43m", "property": "Bader charges", "method": {"name": "r²SCAN, with Bader's analysis of the density", "program": "our DFT code", "known_error": "In our tests on over 100 crystals, our DFT code's and VASP's mean charges of an element differed by 0.01 e in the median, and by about 0.3 e at most, in perchlorates, where our DFT code's match a calculation with all the electrons."}, "notes": ["A Bader charge is not an oxidation state: in a salt it's usually smaller, and in an alloy it also counts how the atoms share the space.", "Our own script averages the atoms' charges, and gives any maximum of the density on a bond between two like atoms of a non-metal or metalloid to those atoms.", "Electrons between the atoms, as in an electride, count as an atom's unless the density has a maximum there."], "values": {"mean_charges_e": {"Ba": 1.07, "La": 1.45, "Pd": -0.63}, "mean_basin_volumes_Å3": {"Ba": 22.4, "La": 21.5, "Pd": 19.9}}, "structure": {"cell": {"a": 7.907}, "sites": [["Ba", "4a", 0, 0, 0], ["La", "4c", 0.25, 0.25, 0.25], ["Pd", "16e", 0.6246, 0.6246, 0.6246]], "relaxed_in": "r²SCAN", "starting_structure": "a calculated one from the Alexandria database"}, "ground_state": {"method": "r²SCAN", "program": "our DFT code", "energy_above_hull_meV_per_atom": 63, "magnetic_order": "none"}, "run_times": {"this_property": ["Our DFT code, r²SCAN single point with Bader charges (6 atoms, 9×9×9 k-mesh): 11 s on 4 vCPUs (AMD EPYC)."]}}